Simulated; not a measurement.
{"material": "Hf₂Ga on 4H-SiC(0001)", "family": "contacts to silicon carbide", "design": {"semiconductor": "4H-SiC", "face": "(0001)", "contact": "Hf2Ga"}, "name": "Hf₂Ga on 4H-SiC(0001)", "semiconductor": "4H-SiC", "semiconductor_face": "(0001)", "contact": "Hf2Ga", "contact_structure": "relaxed from COD 1524524", "contact_space_group": "I4/mcm", "spin": "none, so any magnetic order is left out", "terminating_element": null, "segregated_element": null, "method": "Periodic cells of alternating semiconductor and contact, each with two interfaces and its own orientation of the contact, which takes the strain. The learned potential PET-MAD chose each cell's endings and arrangement. Our DFT code then relaxed all but the semiconductor's middle in r²SCAN (PAW, 480 eV). A barrier joins r²SCAN's Fermi level to the bulk's HSE06 band edges through the electrostatic potential in that middle, with spin–orbit coupling in the valence edge. It is the named face's, and the interface energy is the mean of that face's and the opposite one's. The interface energy is against the bulk semiconductor and the strained contact, whose strain energy is the learned potential's, at the chemical potentials given, which are in the middle of any range that is left free, and against the pure element for any added atoms. That with no reservoir has each cell at the potentials that favour it least, of those that the two crystals allow. A relaxation has settled once its forces are under 0.12 eV/Å and the next step promises under 0.03 eV, or once they are under 0.35 eV/Å and two steps have gained under 0.03 eV.", "check_against_measurements": {"summary": "This method failed its comparison with measurements on such contacts. Against 8 published barriers of cleanly laid or reacted contacts on bare 6H-SiC, it was 0.39 eV off (root mean square), and 0.18 eV too high on average. Seven more, on oxygen-covered 3C-SiC, were 0.71 eV too low. Over all 15, the difference between two contacts was 0.51 eV off, which is worse than the 0.41 eV of predicting none, and had the right sign in only 12 of 23 pairs that differ by 0.2 eV or more. Most compounds, and interface energies, are unchecked. The calculated gaps are 0.11 to 0.14 eV under the measured ones in Hara's thesis (Kyoto University). So these values are this method's, and aren't known to be a real contact's.", "properties": {}}, "notes": ["with one cell, the barrier is that of the arrangement found, and another search could give a different one", "on this polar face the barrier is rough, as the potential's slope in the semiconductor's middle is followed in a straight line to the face", "every interface is clean and at 0 K; the search lets the outer 3 to 4 Å of each crystal mix, which for a reactive metal can take up most or all of the contact, as that may be only 11 Å thick", "the search is short and can miss the lowest arrangement, and the barriers have no image lowering or band bending", "the k-mesh is shifted to leave out the zone's centre, so states at a band's very edge aren't sampled; a negative barrier means that the Fermi level lies in the band, and its size is rough", "VASP supplied the band edges' small steps from the k-mesh to the true extrema, and the spin–orbit shift", "the search could add or remove outer atoms, so the element that meets the contact needn't be the one that usually ends this face"], "electron_barrier_eV": 0.96, "hole_barrier_eV": 2.17, "hse06_band_gap_eV": 3.14, "interface_energy_J_per_m2": 0.97, "interface_energy_with_no_reservoir_J_per_m2": 1.32, "values_are": "means over the cells", "cells_without_a_result": 0, "barrier_standard_error_eV": 0.27, "barrier_standard_error_is": "from the 0.27 eV by which such a contact's cells usually scatter", "chemical_potentials_against_the_elements_eV": {"Si": -0.36, "C": -0.36, "Hf": -0.35, "Ga": -0.7}, "cells": [{"contact_face": "(110)", "contact_strains_percent": [1.1, -2.3], "area_angstrom2": 24.6, "formula": "C25Ga6Hf14Si24", "electron_barrier_eV": 0.96, "hole_barrier_eV": 2.17, "interface_energy_J_per_m2": 0.97, "rough_electron_barrier_at_the_opposite_face_eV": 0.35, "k_mesh": [6, 6, 1], "largest_force_eV_per_angstrom": 0.076, "relaxation_settled": true, "thickest_mixed_layer_angstrom": 0.0, "contact_atoms": 20, "contact_atoms_over_3.6_angstrom_from_the_semiconductors": 12, "structure_from_the_learned_potential": {"lattice_angstrom": [[0.0, 5.327, 0.0], [-4.614, -2.664, 0.0], [0.887, 2.301, 36.061]], "species": ["Ga", "Ga", "Hf", "Hf", "Hf", "C", "C", "C", "Si", "Si", "Si", "C", "C", "C", "Si", "Si", "Si", "C", "C", "C", "Si", "Si", "Si", "C", "C", "C", "Si", "Si", "Si", "C", "C", "C", "Si", "Si", "Si", "C", "C", "C", "Si", "Si", "Si", "C", "C", "C", "Si", "Si", "Si", "C", "C", "C", "Si", "Si", "Si", "C", "Hf", "Hf", "Hf", "Ga", "Ga", "Hf", "Hf", "Hf", "Hf", "Ga", "Ga", "Hf", "Hf", "Hf", "Hf"], "cartesian_positions_angstrom": [[-2.31, -0.444, -14.188], [-4.61, -1.788, -14.188], [-4.6, 0.891, -12.537], [-3.051, 3.525, -11.985], [-1.544, 0.917, -11.986], [-4.617, 2.657, -10.415], [-3.084, 0.0, -10.417], [-1.529, 2.668, -10.399], [-1.508, 4.426, -9.745], [-4.61, -0.858, -9.744], [-3.111, 1.755, -9.744], [-3.075, 1.773, -7.874], [-1.541, 4.439, -7.873], [-4.613, -0.892, -7.872], [-3.076, 3.549, -7.233], [-1.538, 0.886, -7.233], [-4.615, 0.886, -7.228], [-1.538, 0.887, -5.354], [-3.076, -1.776, -5.353], [-4.614, 0.887, -5.352], [-4.614, -0.889, -4.718], [-1.538, 4.439, -4.718], [-3.076, 1.775, -4.718], [-4.614, -0.888, -2.836], [-1.538, 4.44, -2.836], [-3.076, 1.776, -2.836], [-3.076, 0.0, -2.205], [0.0, 0.0, -2.205], [-1.538, 2.664, -2.205], [-3.076, 0.0, -0.312], [0.0, 0.0, -0.312], [-1.538, 2.664, -0.312], [-4.614, -0.888, 0.312], [-1.538, 4.44, 0.312], [-3.076, 1.776, 0.312], [-4.614, -0.888, 2.199], [-1.538, 4.44, 2.199], [-3.076, 1.776, 2.199], [-1.538, 0.888, 2.83], [-3.076, -1.776, 2.83], [-4.614, 0.888, 2.83], [-1.535, 0.898, 4.736], [-3.083, -1.78, 4.73], [-4.603, 0.885, 4.737], [-4.609, -0.884, 5.364], [-1.541, 4.438, 5.305], [-3.07, 1.778, 5.364], [-1.553, 4.431, 7.157], [-3.086, 1.784, 7.287], [-4.611, -0.898, 7.288], [-0.072, 5.287, 7.833], [-1.537, 2.708, 7.862], [-3.034, -0.022, 7.866], [-0.301, 5.156, 9.655], [-2.926, 1.823, 10.013], [-4.51, -0.773, 10.013], [-1.515, 4.459, 11.265], [-3.743, 0.534, 12.382], [-1.414, 1.828, 12.384], [-3.717, -2.136, 13.313], [-2.147, 0.438, 14.755], [-0.699, 3.254, 14.755], [-3.73, -2.146, 16.218], [-3.726, 0.516, 17.129], [-1.42, 1.849, 17.13], [-1.418, -0.812, 18.091], [-4.455, -0.883, 19.492], [-2.994, 1.913, 19.493], [-1.415, -0.807, 21.061]]}, "structure_relaxed_in_r2scan": {"lattice_angstrom": [[0.0, 5.327, 0.0], [-4.614, -2.664, 0.0], [0.883, 2.31, 36.0]], "species": ["Ga", "Ga", "Hf", "Hf", "Hf", "C", "C", "C", "Si", "Si", "Si", "C", "C", "C", "Si", "Si", "Si", "C", "C", "C", "Si", "Si", "Si", "C", "C", "C", "Si", "Si", "Si", "C", "C", "C", "Si", "Si", "Si", "C", "C", "C", "Si", "Si", "Si", "C", "C", "C", "Si", "Si", "Si", "C", "C", "C", "Si", "Si", "Si", "C", "Hf", "Hf", "Hf", "Ga", "Ga", "Hf", "Hf", "Hf", "Hf", "Ga", "Ga", "Hf", "Hf", "Hf", "Hf"], "cartesian_positions_angstrom": [[-2.285, -0.459, -14.169], [-4.613, -1.77, -14.174], [-4.615, 0.884, -12.416], [-3.061, 3.522, -11.974], [-1.556, 0.915, -11.977], [-4.619, 2.656, -10.399], [-3.088, 0.001, -10.399], [-1.524, 2.672, -10.397], [-1.515, 4.429, -9.757], [-4.611, -0.862, -9.755], [-3.107, 1.757, -9.758], [-3.075, 1.777, -7.876], [-1.541, 4.44, -7.875], [-4.615, -0.89, -7.873], [-3.077, 3.552, -7.242], [-1.539, 0.888, -7.242], [-4.615, 0.888, -7.24], [-1.539, 0.888, -5.351], [-3.076, -1.776, -5.351], [-4.614, 0.888, -5.35], [-4.614, -0.888, -4.722], [-1.539, 4.44, -4.721], [-3.076, 1.776, -4.721], [-4.614, -0.888, -2.836], [-1.538, 4.44, -2.836], [-3.076, 1.776, -2.836], [-3.076, 0.0, -2.205], [0.0, 0.0, -2.205], [-1.538, 2.664, -2.205], [-3.076, 0.0, -0.312], [0.0, 0.0, -0.312], [-1.538, 2.664, -0.312], [-4.614, -0.888, 0.312], [-1.538, 4.44, 0.312], [-3.076, 1.776, 0.312], [-4.614, -0.888, 2.199], [-1.538, 4.44, 2.199], [-3.076, 1.776, 2.199], [-1.538, 0.888, 2.83], [-3.076, -1.776, 2.83], [-4.614, 0.888, 2.83], [-1.54, 0.893, 4.727], [-3.086, -1.781, 4.718], [-4.611, 0.884, 4.727], [-4.613, -0.887, 5.362], [-1.548, 4.434, 5.317], [-3.075, 1.777, 5.362], [-1.556, 4.43, 7.165], [-3.086, 1.778, 7.269], [-4.617, -0.896, 7.269], [-0.07, 5.288, 7.839], [-1.542, 2.707, 7.884], [-3.04, -0.024, 7.886], [-0.31, 5.149, 9.655], [-2.934, 1.851, 10.071], [-4.485, -0.799, 10.069], [-1.44, 4.494, 11.345], [-3.723, 0.548, 12.398], [-1.385, 1.826, 12.395], [-3.658, -2.115, 13.315], [-2.141, 0.438, 14.772], [-0.685, 3.257, 14.776], [-3.717, -2.146, 16.203], [-3.717, 0.516, 17.136], [-1.413, 1.848, 17.131], [-1.41, -0.816, 18.089], [-4.46, -0.887, 19.472], [-2.978, 1.914, 19.472], [-1.426, -0.803, 21.072]]}}], "notes_on_the_results": {"notes": ["the search could add or remove atoms at the chemical potentials given, as if from a reservoir, and the interface energy includes what that gained; had the two crystals been their only source, with pure elements left over, the same cells would give 1.32 J/m², or less if those elements reacted in turn"]}, "run_times": ["structure search with the learned potential PET-MAD, 3 runs (69 to 170 atoms): 437 to 1,030 s each on 16 vCPUs (AMD EPYC).", "r²SCAN relaxation in our DFT code (69 atoms): 155 s on 16 vCPUs (Intel Xeon).", "r²SCAN single point in our DFT code (69 atoms): 313 s on 16 vCPUs (Intel Xeon)."]}